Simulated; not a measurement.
{"fragment": "CHCHCHCC", "formula": "C5H3", "face": "NiSi(111)", "about": "Part of a network of reactions for the thermal atomic layer deposition of NiSi on itself. The slab was cut from the crystal at rev-vdW-DF2's lattice (a = 5.156, b = 3.364, c = 5.600 Å), and is 8.2 Å thick, with its lowest 57% of atoms held and Ni and Si outermost. In rev-vdW-DF2 it had the lowest surface energy, by only 1 to 3%, of 39 endings of 9 low-index faces that aren't polar, each in its smallest cell, at chemical potentials midway between those of the film's equilibria with its two neighbouring solids. In rev-vdW-DF2's tests of this slab with Cl, CO and an adatom, a finer k-mesh than the energies' moved an energy of adsorption by up to 0.01 eV (0.8%), a wider cell (where the site was the same) by 0.009 eV (0.7%), and more held layers by 0.03 eV (2.3%), where the percentages are of those energies' mean size.", "method": "Plane-wave PAW DFT. rev-vdW-DF2 made the structures and vibrations, from starts that learned potentials proposed, and r²SCAN+rVV10, optB88-vdW and RPBE are single points on those structures. optB88-vdW is close kin to rev-vdW-DF2, so their agreement shows little, and RPBE has no dispersion, so it binds large fragments too weakly. A star marks what is adsorbed. Each fragment is alone in its cell on a clean face, where a film that grows is crowded and rough. Energies are electronic, with no zero-point energy unless they say so. The slab is Ni42Si48, with its lowest 51 atoms held, in a cell of 1.16 nm² by 25 Å, with a dipole correction. Its k-mesh is 2×2 shifted for structures and 3×3 shifted for energies, which are extrapolated from a Gaussian smearing of 0.2 eV. Each energy had a search for lower electronic states. rev-vdW-DF2's also tested for a magnet, and the other methods have spin only where it found one. Free molecules and solids were relaxed in rev-vdW-DF2 too, in cells and meshes of their own, and each method has one cutoff for them and the slab. Atoms count as bonded within 1.22 times the sum of their covalent radii plus 0.1 Å, and hollows of different stacking aren't told apart. Wavenumbers are with the slab held still, so by the reduced mass the stretch of a bond to one of its atoms is too low, by up to about half where that atom is much the lighter.", "search": "The learned potential PET-MAD relaxed 112 starts, which were made by docking it at random sites. It then tried 96 changes to the lowest. Another learned potential relaxed 144 more starts. DFT relaxed 5 of the proposed structures.", "known_errors": ["Against 9 binding energies of H, O and small molecules on Ru, Rh and Ir, derived from measurements, the mean absolute error was 0.33 eV (29% of the mean size) in rev-vdW-DF2, 0.49 (43%) in r²SCAN+rVV10, 0.33 (29%) in optB88-vdW and 0.29 (25%) in RPBE. In rev-vdW-DF2, all of them were too strong. RPBE's error is mostly that of NH₃ and two alkanes, which it binds too weakly or not at all. In rev-vdW-DF2, 7 differences between them of over 0.2 eV (0.61 on average) were 25% off, and 100% had the right sign. So rev-vdW-DF2 missed our pass mark (0.2 eV and 25%, with differences under 50% off and 85% right in sign). Trends between faces are barely tested. No measured case had a halogen, a precursor or a large ligand, or was on Mo or a compound.", "A random 75 early fragments were searched again, about three times as hard and from another seed. In rev-vdW-DF2 that found a state over 0.1 eV lower (3% of a mean formation energy) in 6 of them, by at most 0.8 eV. The larger ones among them had had about 50 to 65 starts on PET-MAD, where later ones have 112."], "first_starts_that_became_something_else_on_PET-MAD": {"cyclo[CH(CC)CHCH]*": 2, "CHCCHCC* + H*": 2}, "formation_energy_eV": {"reaction": "5 CH4(g) → CHCHCHCC* + 8.5 H2(g)", "rev-vdW-DF2": 6.03, "r²SCAN+rVV10": 6.62, "optB88-vdW": 6.0, "RPBE": 7.57, "range": "1.57 eV, 24% of their mean size (0.62 eV without RPBE)", "signs": "agree"}, "in_rev-vdW-DF2": {"bonded": "C to 2 Si; C to 1 Ni and 1 Si; C to 1 Ni; C to 1 Si", "bonds_to_the_slab_Å": {"C1–Si(s)": [1.87, 1.93], "C2–Si(s)": [1.88], "C2–Ni(s)": [2.11], "C3–Ni(s)": [2.14], "C7–Si(s)": [1.85]}, "own_bonds_Å": {"C1–C2": 1.46, "C2–C3": 1.43, "C3–H4": 1.1, "C3–C5": 1.46, "C5–H6": 1.1, "C5–C7": 1.36, "C7–H8": 1.09}, "bader_charge_e": -2.86, "bader_charges_e": {"C1": -1.38, "C2": -0.73, "C3": -0.11, "H4": 0.03, "C5": -0.01, "H6": 0.03, "C7": -0.73, "H8": 0.04}, "work_function_eV": {"clean": 4.92, "with_it": 4.49}, "d_band_centre_of_the_bonded_atoms_when_clean_eV": -2.02, "largest_move_of_a_slab_atom_Å": 0.61, "poses_and_their_eV_above_it_on_the_structures_mesh": [["C to 2 Si; C to 1 Ni and 1 Si; C to 1 Ni; C to 1 Si", 0.0], ["C to 2 Si; C to 1 Ni and 1 Si; C to 1 Ni; C to 1 Si", 0.13], ["C to 1 Ni and 2 Si; C to 1 Ni and 1 Si; C to 1 Si", 0.14], ["C to 1 Ni and 2 Si; C to 1 Ni; C to 1 Si", 0.15]], "structure_Å": "C1 0.00 0.00 0.30; C2 -0.89 1.08 0.73; C3 -1.87 0.82 1.75; H4 -1.71 -0.11 2.31; C5 -2.68 1.82 2.44; H6 -2.74 1.71 3.53; C7 -3.35 2.83 1.83; H8 -3.86 3.59 2.43; Si(s) -1.09 -1.48 -0.25; Si(s) 1.82 -0.41 0.15; Si(s) -0.58 2.55 -0.38; Ni(s) -2.71 0.52 -0.20; Si(s) -3.30 2.86 -0.03"}, "run_times": ["a search for a fragment's poses with the learned potential PET-MAD (98 atoms): 911 s on 16 vCPUs (AMD EPYC).", "relaxations with a learned potential, and not DFT (98 atoms): 18 s on one shared H100.", "rev-vdW-DF2 relaxation of a slab, 6 runs (90 to 98 atoms): 40 to 306 s each on 16 vCPUs (AMD EPYC).", "rev-vdW-DF2 single point on a slab, with a search for lower electronic states, 3 runs (90 to 98 atoms): 27 to 376 s each on 16 vCPUs (AMD EPYC).", "r²SCAN+rVV10 single point on a slab, with a search for lower electronic states, 2 runs (90 to 98 atoms): 126 to 232 s each on 16 vCPUs (AMD EPYC).", "optB88-vdW single point on a slab, with a search for lower electronic states, 2 runs (90 to 98 atoms): 44 to 69 s each on 16 vCPUs (AMD EPYC).", "RPBE single point on a slab, with a search for lower electronic states, 2 runs (90 to 98 atoms): 29 to 54 s each on 16 vCPUs (AMD EPYC).", "rev-vdW-DF2 force constants of an adsorbate by finite differences in the DFT code, 2 runs (98 atoms): 472 to 543 s each on 16 vCPUs (AMD EPYC)."]}